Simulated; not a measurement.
{"formula": "C7H4INO4", "space_group": "P2_1/c", "property": "relaxed structure and formation energy", "method": {"name": "r²SCAN+rVV10", "program": "dft", "known_error": "On molecular and organic crystals with hydrogen in our tests, none with a Hubbard U, it put 14 formation energies 0.1 eV per atom below their measured enthalpies, and made volumes 5% too small, on average. Its competing phases and elements may have used any of our builds. Put on one zero, their energies agreed within 0.13 meV per atom in nine of ten, but about one magnetic run in fifty ended in another state."}, "notes": ["The values with spin–orbit coupling rest on a further run, with no atom moved. All the others leave it out.", "The hull is built from a list of measured and predicted phases of these elements, in the same method. Most of those were relaxed by a learned potential and then loosely by DFT, which in a few left the potential's cell as it was.", "The formation energy leaves out zero-point energy, which matters with so much hydrogen.", "The cohesive energy is relative to free atoms, and not to free molecules.", "An organic compound can lie far above the hull and still keep, since its bonds change only over high barriers.", "The groups are judged by their atoms' distances, and leave out bonds to metals.", "A label such as C1 counts that element's sites, in the structure's order.", "The formation energy is relative to graphite, H₂ molecules, O₂ molecules, N₂ molecules and solid I₂.", "Our list of phases has no other structure of this formula, so none was compared.", "In a crystal of molecules, the gap in r²SCAN+rVV10 was typically 35 to 45% narrower than by G₀W₀ in our tests."], "values": {"formation_energy_eV_per_atom": -0.215, "energy_above_hull_meV_per_atom": 450, "cohesive_energy_eV_per_atom": 4.98, "band_gap_eV": 2.13, "gap_is_direct": true, "least_direct_gap_eV": 2.13, "density_g_per_cm3": 2.44, "volume_Å3_per_atom": 11.72, "magnetic_order": "none", "formation_energy_with_spin_orbit_eV_per_atom": -0.214, "band_gap_with_spin_orbit_eV": 2.06, "least_direct_gap_with_spin_orbit_eV": 2.06, "covalent_groups_of_non_metals_per_formula_unit": {"C7H4INO4": 1}, "dimensions_of_bonding": 0, "is_polar": false, "nearest_neighbours_Å": {"H–O": 1.0, "C–H": 1.08, "C–O": 1.23, "O–N": 1.23, "C–C": 1.38, "C–I": 2.09}, "neighbours": {"C1": "1 O at 1.32 Å and 2 C at 1.41 and 1.42 Å", "C2 and C7": "1 H at 1.08 Å and 2 C at 1.38 to 1.40 Å (C–C–C 119 to 120°)", "C3": "3 C (1 at 1.39, 1 at 1.42 and 1 at 1.45 Å)", "C4": "2 C at 1.38 and 1.41 Å (120° apart) and 1 I at 2.09 Å", "C5": "2 C at 1.38 and 1.40 Å and 1 N at 1.45 Å", "C6": "1 H at 1.10 Å, 1 O at 1.23 Å and 1 C at 1.45 Å (O–C–C 123°)", "H1, H3 and H4": "1 C at 1.08 to 1.10 Å", "H2": "1 O at 1.00 Å, facing 1 O at 1.68 Å (O–H···O 147°)", "O1": "1 H at 1.00 Å and 1 C at 1.32 Å", "O2 and O4": "1 N at 1.23 Å", "O3": "1 C at 1.23 Å", "N": "2 O at 1.23 Å (124° apart) and 1 C at 1.45 Å", "I": "1 C at 2.09 Å"}, "lowest_mixture_of_other_formulas": [{"formula": "CO2", "space_group": "Pa-3", "share_of_atoms": 0.353, "formation_energy_eV_per_atom": -1.384, "structure_is_from": "the Materials Project"}, {"formula": "NH4I", "space_group": "P4/nmm", "share_of_atoms": 0.353, "formation_energy_eV_per_atom": -0.499, "structure_is_from": "the Materials Project"}, {"formula": "C", "share_of_atoms": 0.294}], "energy_above_that_mixture_meV_per_atom": 450}, "structure": {"cell": {"a": 8.176, "b": 15.211, "c": 7.179, "beta": 116.82}, "sites": [["C", "4e", 0.0121, 0.2099, 0.3652], ["C", "4e", 0.0299, 0.6305, 0.6458], ["C", "4e", 0.0807, 0.2033, 0.8752], ["C", "4e", 0.1696, 0.6986, 0.1671], ["C", "4e", 0.2075, 0.6446, 0.6777], ["C", "4e", 0.2638, 0.1904, 0.8961], ["C", "4e", 0.278, 0.7291, 0.6876], ["H", "4e", 0.0216, 0.0646, 0.859], ["H", "4e", 0.2358, 0.1616, 0.3996], ["H", "4e", 0.3106, 0.1219, 0.9048], ["H", "4e", 0.4171, 0.7365, 0.7097], ["O", "4e", 0.1153, 0.1403, 0.3855], ["O", "4e", 0.2641, 0.0037, 0.189], ["O", "4e", 0.3641, 0.2482, 0.4016], ["O", "4e", 0.4926, 0.5861, 0.7709], ["N", "4e", 0.3288, 0.5705, 0.7138], ["I", "4e", 0.2822, 0.5732, 0.1914]], "relaxed_in": "r²SCAN+rVV10", "before_relaxation": {"source": "a measured one from the Crystallography Open Database", "space_group": "P2_1/c", "cell": {"a": 8.256, "b": 15.341, "c": 7.252, "beta": 115.5}, "sites": [["C", "4e", 0.0087, 0.21, 0.3614], ["C", "4e", 0.0318, 0.6324, 0.6491], ["C", "4e", 0.0769, 0.2043, 0.8719], ["C", "4e", 0.1703, 0.6998, 0.1698], ["C", "4e", 0.2059, 0.6453, 0.6802], ["C", "4e", 0.2675, 0.1906, 0.8955], ["C", "4e", 0.2773, 0.7286, 0.6902], ["H", "4e", 0.0129, 0.0762, 0.8579], ["H", "4e", 0.2028, 0.1534, 0.3798], ["H", "4e", 0.313, 0.1344, 0.9073], ["H", "4e", 0.3957, 0.7357, 0.7106], ["O", "4e", 0.1079, 0.1395, 0.3824], ["O", "4e", 0.2593, 0.0023, 0.1838], ["O", "4e", 0.3591, 0.2487, 0.399], ["O", "4e", 0.4865, 0.5847, 0.7696], ["N", "4e", 0.3257, 0.5711, 0.7125], ["I", "4e", 0.2817, 0.5755, 0.1931]]}}, "measured": ["Measured at 120 K: a = 8.256 Å, b = 15.341 Å, c = 7.252 Å and β = 115.50° (Garden et al., Acta Crystallographica C, 2004; COD 2013800). The relaxed volume is 3.9% smaller. In the measured cell, the relaxed fractional coordinates put every atom but H within 0.06 Å of its measured place, and every H within 0.28 Å. A measured place of H is often rough, above all where it was found with X-rays, which hardly see H and put it too near the atom that it is bonded to."], "notes_on_the_results": {"notes": ["DFT reaches this structure both by itself and after a learned potential has taken the relaxation's first steps. No distortion of lower symmetry was looked for, except any that an order of spins or orbitals brings, so the crystal may be unstable against one.", "The strongest bonds, judged by their lengths, form separate C₇H₄O₄NI groups, and the shortest contact between those is H–O at 2.28 Å. Between atoms other than H it is O–I at 2.98 Å.", "No moments survive from a start with parallel spins.", "The band gap is direct, at Γ."]}, "run_times": {"relaxation_and_ground_state": ["The learned potential PET-MAD, first guess at the structure, which DFT may not use (68 atoms): 29 s on 4 vCPUs (AMD EPYC).", "r²SCAN+rVV10 single point, 3 runs (68 atoms): from 17 s (8 k-points) to 47 s (12 k-points, spin-polarised) on 16 vCPUs (Intel Xeon), summing to 92 s.", "r²SCAN+rVV10 relaxation, 5 runs (68 atoms): from 9 s (12 k-points, 2 steps) to 62 s (8 k-points, 11 steps) on 16 vCPUs, summing to 2.4 min.", "r²SCAN+rVV10 single point with band energies, 2 runs (68 atoms, 12 k-points): 13 s (bands at 7 k-points) and 65 s (bands at 80 k-points) on 16 vCPUs (Intel Xeon).", "r²SCAN+rVV10+SOC single point with band energies (68 atoms, 8 k-points, bands at 13 k-points): 36 s on 16 vCPUs (Intel Xeon).", "Together these used 96 vCPU-minutes."]}}